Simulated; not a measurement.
{"film": "hydrogenated amorphous silicon carbide (SiC:H) with 42% H", "guest": "Co", "method": "Plane-wave PAW DFT in our DFT code, at Γ, in fixed periodic cells with one added atom of the guest. Many starts were proposed by a learned potential, and r²SCAN found every structure here, with a cutoff of 330 eV, coarse grids and a held total spin. Energies are single points at those structures, with a free spin and the program's search for lower electronic states, in r²SCAN, r²SCAN+rVV10 and PBEsol at 570 eV, and in HSE06 and DD-PBE0 at 510 eV. (The cutoffs are smooth, and the program's warnings quote their upper ends, 10% higher.) Another method may prefer another site, spin or path than r²SCAN's. DD-PBE0 is PBE0 with 1/ε∞ of exact exchange, here 0.24. A full shell with a wide gap was tested for a magnetic state only in r²SCAN. There is no spin–orbit coupling, and no thermal or zero-point term. A cell's highest filled and lowest empty Kohn–Sham levels are given where they lie at the guest, shifted for its images, which can put them outside the gap.", "cells": "The film is modelled by 5 periodic cells, with no surface, which were chosen from 12 for a low energy and a wide gap. Each was built from chosen groups, with no dangling bond, by Wooten, Winer and Weaire's bond switching on our own rough springs, at a chosen 1.95 g/cm³, so its chemistry is assumed, and a deposited film has more defects. The learned potential PET-MAD-S 1.6 then relaxed each, with or without a brief anneal, and kept whichever of 70 or more local disturbances lowered it, and r²SCAN+rVV10 relaxed it to zero stress. This record uses 3 of them.", "check_against_measurements": "We found no measured energy of solution or charge level to check these against. Ten ions' bonds in silica, two silicate glasses and As₂Se₃ were a mean of 3.7% from those in X-ray absorption, and mostly too long, which missed our mark of 3%. The measured ions have compensating charges nearby, which these lack, and six are in a glass of another composition.", "known_errors": "Cells scatter by a median 0.14 eV, and in 10 trials another seed's first search moved the stablest energy by a mean of 0.15 eV (each about 6% of a typical one), and at worst by 0.65 eV. In cells four times as large, 9 energies at charge +1 moved by a mean of 0.02 eV (about 1%), 16 at +2 by 0.10 eV (2%), and 10 at higher charges by 0.25 eV (5%), and at worst by 0.53 eV. About a tenth of charged sites have a potential that is centred away from the guest, and can be further off. VASP's r²SCAN, at the same structures, differed from 21 energies of solution by a mean of 0.04 eV (1.5%). A search twice as hard found a site over 0.1 eV lower for 16 of 81 charges, and ended that much higher for 3. Real films have rarer and deeper sites, and other defects, than a few small cells do, and their density may differ.", "film_alone": {"atoms_in_a_cell": {"Si": 40, "C": 44, "H": 60}, "density_g_per_cm3": 1.98, "r²SCAN_permittivity_at_Γ_as_a_median_of_three_cells": {"static": 5.76, "optical": 4.25}, "gap_at_Γ_eV": {"r²SCAN": 3.09, "r²SCAN+rVV10": 3.06, "PBEsol": 2.67, "HSE06": 3.7, "DD-PBE0": 4.37}}, "definitions": "An energy of solution is that of moving one atom from its own crystal (ferromagnetic hcp Co, relaxed in each semilocal method on a dense mesh), or from the vacuum, to the lowest site found in a cell. Any electrons go to or from the middle of that method's gap. A real contact sets another Fermi level, and each eV higher adds the charge × 1 eV, so a negative energy needn't mean that the metal dissolves. A charge is the whole cell's, and needn't be the guest's oxidation state. Its images are corrected by Kumagai and Oba's scheme. Charges from −1 to +3 were tried. A learned potential relaxed over 100 starts in a cell, in its voids and its bonds, and at each charge r²SCAN relaxed the lowest few and some others. In cell 2 r²SCAN also started from low sites found there for Cu. The guest replaces no atom, so a slow reaction with the film could end lower. A charge has values only if r²SCAN leaves no loose electron, hole or spin in the film in at least half of the cells, though the film's own bonds may take up or give a pair of electrons. A level under 0 or over the gap lies in a band. Two of the film's atoms count as bonded up to 0.33 Å over their covalent radii's sum, unless both are Si, Ge, B or P and they share two or more N, O or C neighbours. A bond is listed as broken or made only if their distance also changes by over 0.5 Å, and a metal's contacts with metals, Si or Ge aren't listed.", "stablest_charge_at_mid-gap": {"r²SCAN": "0", "r²SCAN+rVV10": "0", "PBEsol": "0", "HSE06": "0", "DD-PBE0": "0"}, "its_mean_energy_of_solution_eV": {"from_its_crystal": {"r²SCAN": 1.32, "r²SCAN+rVV10": 1.3, "PBEsol": 1.23}, "from_the_free_atom": {"r²SCAN": -3.31, "r²SCAN+rVV10": -3.59, "PBEsol": -4.59, "HSE06": -1.99, "DD-PBE0": -2.07}}, "references'_moments_μB": {"the_free_atom": 3.0, "an_atom_of_its_crystal": {"r²SCAN": 1.8, "r²SCAN+rVV10": 1.7, "PBEsol": 1.6}}, "mean_charge_levels_over_the_valence_edge_eV": {"r²SCAN": {"+2/+1": -0.35, "+1/0": 0.62, "0/−1": 1.85}, "r²SCAN+rVV10": {"+2/+1": -0.34, "+1/0": 0.61, "0/−1": 1.84}, "PBEsol": {"+2/+1": -0.37, "+1/0": 0.32, "0/−1": 1.6}, "HSE06": {"+2/+1": 0.03, "+1/0": 1.18, "0/−1": 2.42}, "DD-PBE0": {"+2/+1": 0.36, "+1/0": 1.48, "0/−1": 2.74}}, "methods_agree_on": {"the_stablest_charge": true, "the_sign_from_its_crystal": true, "the_sign_from_the_free_atom": true}, "by_charge": {"−1": {"mean_from_its_crystal_eV": {"r²SCAN": 1.62, "r²SCAN+rVV10": 1.61, "PBEsol": 1.49}, "mean_from_the_free_atom_eV": {"r²SCAN": -3.0, "r²SCAN+rVV10": -3.28, "PBEsol": -4.33, "HSE06": -1.42, "DD-PBE0": -1.51}, "r²SCAN_lowest_sites": {"cell 1": {"from_its_crystal_eV": 2.03, "charge_correction_in_that_eV": 0.3, "film's_bonds_changed": {"broken": {"Si–H": 1, "C–H": 1}}, "neighbours_Å": "H 1.45, H 1.49, C 2.03, Si 2.15, Si 2.20, Si 2.30", "cell's_moment_μB": 0, "highest_filled_level": {"over_the_film's_valence_edge_eV": 1.25, "share_on_the_guest": 0.34}, "lowest_empty_level": {"over_the_film's_valence_edge_eV": 2.77, "share_on_the_guest": 0.3}, "atoms_within_3.6_Å_of_the_guest_xyz": "H 1.25 -0.39 0.63; H -0.21 0.09 1.48; C -1.89 0.55 -0.48; Si 0.66 2.04 -0.02; Si -0.74 1.04 -1.79; H 0.12 -2.24 0.39; Si 1.20 -0.96 -1.71; Si -2.66 -1.10 -0.31; H 2.27 -1.69 -0.97; H -1.06 2.33 1.69; H 3.01 -0.39 0.80; C -0.10 2.85 1.63; C -0.09 2.81 -1.71; C -0.20 -3.30 0.49; H 0.48 2.42 2.45; C 2.36 2.53 -0.78"}, "cell 2": {"from_its_crystal_eV": 0.92, "charge_correction_in_that_eV": 0.27, "film's_bonds_changed": {"broken": {"Si–C": 3}, "made": {"Si–Si": 1, "Si–C": 1}}, "cell's_moment_μB": 2.0, "guest's_Hirshfeld_moment_μB": 1.65, "highest_filled_level": {"over_the_film's_valence_edge_eV": 1.74, "share_on_the_guest": 0.25}, "lowest_empty_level": {"over_the_film's_valence_edge_eV": 3.42, "share_on_the_guest": 0.46}}, "cell 3": {"charge_correction_in_that_eV": 0.28, "film's_bonds_changed": {"broken": {"Si–C": 3}, "made": {"Si–C": 1, "C–C": 1}}, "neighbours_Å": "C 2.06, Si 2.15, Si 2.17, C 2.25, Si 2.27, Si 2.27, Si 2.30, C 2.56", "cell's_moment_μB": 0, "highest_filled_level": {"over_the_film's_valence_edge_eV": 1.71, "share_on_the_guest": 0.39}, "atoms_within_3.6_Å_of_the_guest_xyz": "C -0.96 0.94 1.56; Si -2.12 0.29 0.15; Si 0.67 -1.71 1.15; C -1.28 0.97 -1.58; Si 1.55 -1.10 -1.25; Si 0.74 0.87 -1.96; Si 0.58 1.98 1.02; C 1.63 1.86 -0.62; Si -0.91 -0.27 2.93; H -1.22 -2.90 -0.36; C -0.91 -2.05 2.25; C -2.35 1.69 1.39; H 0.97 -3.03 0.55; Si -1.48 2.80 -1.21; H 1.39 -2.41 -1.93; Si -2.04 -2.58 0.84; C 2.21 -1.34 2.23; C 3.33 -0.73 -0.65; C -0.45 3.47 0.27; C -3.27 -1.25 0.45; Si 3.34 1.17 -0.41; Si 1.41 0.07 3.29"}}}, "0": {"mean_from_its_crystal_eV": {"r²SCAN": 1.32, "r²SCAN+rVV10": 1.3, "PBEsol": 1.23}, "mean_from_the_free_atom_eV": {"r²SCAN": -3.31, "r²SCAN+rVV10": -3.59, "PBEsol": -4.59, "HSE06": -1.99, "DD-PBE0": -2.07}, "r²SCAN_lowest_sites": {"cell 1": {"from_its_crystal_eV": 1.38, "film's_bonds_changed": {"broken": {"Si–H": 1}}, "neighbours_Å": "H 1.52, H 1.70, Si 2.20, Si 2.22, C 2.36", "cell's_moment_μB": 1.0, "guest's_Hirshfeld_moment_μB": 0.92, "highest_filled_level": {"over_the_film's_valence_edge_eV": 0.32, "share_on_the_guest": 0.7}, "lowest_empty_level": {"over_the_film's_valence_edge_eV": 2.23, "share_on_the_guest": 0.55}, "atoms_within_3.6_Å_of_the_guest_xyz": "H 0.34 0.40 1.43; H 1.23 -1.14 -0.31; Si 0.73 -0.86 -1.82; Si 0.41 2.16 0.12; H -0.31 -2.13 0.55; Si -0.99 1.14 -1.63; C -2.25 0.66 -0.29; H -2.02 1.07 0.70; H 2.61 -0.21 0.96; Si -3.05 -1.04 -0.16; C -0.59 -3.19 0.63; C -0.41 2.91 -1.55; H -1.32 2.44 1.90; C 2.08 2.69 -0.67; C -0.38 2.97 1.75"}, "cell 2": {"from_its_crystal_eV": 0.94, "film's_bonds_changed": {"broken": {"Si–C": 3}, "made": {"Si–Si": 1, "Si–C": 1}}, "cell's_moment_μB": 1.0, "guest's_Hirshfeld_moment_μB": 1.2, "highest_filled_level": {"over_the_film's_valence_edge_eV": 0.44, "share_on_the_guest": 0.49}, "lowest_empty_level": {"over_the_film's_valence_edge_eV": 1.43, "share_on_the_guest": 0.27}, "atoms_within_3.6_Å_of_the_guest_xyz": "H -0.65 0.31 1.50; H -1.38 -1.00 -0.12; C 1.13 1.44 -0.53; C 1.39 -1.34 0.71; Si 0.25 -0.86 2.13; Si -0.90 -2.09 -1.16; Si 2.13 0.63 -1.93; H -2.51 1.49 0.46; H -0.35 2.33 1.82; Si 1.20 -2.76 -0.52; Si -0.02 2.71 -1.42; Si 2.00 2.11 1.06; H -1.92 -1.66 1.81; C -0.94 -1.09 -2.79; Si 3.10 -0.67 0.64; H -3.03 0.17 -1.60; C -1.17 -2.03 2.51; C 0.61 2.55 2.30; Si -2.15 0.44 -2.77; Si 0.80 -0.54 -3.40"}, "cell 3": {"film's_bonds_changed": {"broken": {"Si–C": 3}, "made": {"Si–C": 1, "C–C": 1}}, "neighbours_Å": "C 2.08, Si 2.18, Si 2.19, Si 2.19, C 2.19, Si 2.25, Si 2.43", "cell's_moment_μB": 1.0, "guest's_Hirshfeld_moment_μB": 0.61, "highest_filled_level": {"over_the_film's_valence_edge_eV": 0.62, "share_on_the_guest": 0.27}, "lowest_empty_level": {"over_the_film's_valence_edge_eV": 1.87, "share_on_the_guest": 0.38}, "atoms_within_3.6_Å_of_the_guest_xyz": "C -0.88 0.95 1.62; Si -2.13 0.36 0.26; Si 1.59 -1.08 -1.05; Si 0.73 1.04 -1.79; C -1.27 1.06 -1.44; Si 0.72 -1.71 1.28; Si 0.63 2.06 1.12; C 1.69 1.98 -0.50; H -1.18 -2.83 -0.26; Si -0.86 -0.23 3.05; C -0.85 -2.00 2.34; C -2.27 1.74 1.52; H 1.07 -2.99 0.63; H 1.51 -2.30 -1.90; Si -2.01 -2.53 0.93; Si -1.46 2.90 -1.06; C 3.36 -0.64 -0.55; C 2.24 -1.27 2.34; C -3.23 -1.19 0.56; C -0.40 3.54 0.41"}}}, "+1": {"mean_from_its_crystal_eV": {"r²SCAN": 2.24, "r²SCAN+rVV10": 2.22, "PBEsol": 2.25}, "mean_from_the_free_atom_eV": {"r²SCAN": -2.38, "r²SCAN+rVV10": -2.67, "PBEsol": -3.57, "HSE06": -1.31, "DD-PBE0": -1.37}, "r²SCAN_lowest_sites": {"cell 1": {"from_its_crystal_eV": 2.07, "charge_correction_in_that_eV": 0.25, "film's_bonds_changed": "none", "neighbours_Å": "H 1.62, C 1.97, C 2.03, Si 2.09, H 2.12, Si 2.16, Si 2.21", "cell's_moment_μB": 0, "highest_filled_level": {"over_the_film's_valence_edge_eV": -0.39, "share_on_the_guest": 0.58}, "lowest_empty_level": {"over_the_film's_valence_edge_eV": 1.46, "share_on_the_guest": 0.34}, "atoms_within_3.6_Å_of_the_guest_xyz": "H -0.28 -0.74 -1.42; C 1.48 -1.02 0.81; C -0.71 0.49 1.83; Si -2.04 0.18 0.43; H 1.07 0.31 -1.81; Si 1.07 1.20 1.44; Si -0.28 2.06 -0.75; H -0.62 -0.37 2.50; Si -1.08 -2.04 -1.25; C 0.78 1.33 -2.13; C -2.46 -1.63 0.04; C 0.80 2.79 0.56; Si 0.91 -2.81 0.72; Si 3.12 -0.80 -0.08; C 0.33 -3.22 -0.99"}, "cell 2": {"from_its_crystal_eV": 2.11, "charge_correction_in_that_eV": 0.27, "film's_bonds_changed": {"broken": {"Si–C": 3}, "made": {"Si–Si": 1, "Si–C": 1}}, "neighbours_Å": "H 1.71, H 1.76, C 1.93, C 1.99", "cell's_moment_μB": 2.0, "guest's_Hirshfeld_moment_μB": 1.83, "lowest_empty_level": {"over_the_film's_valence_edge_eV": 0.38, "share_on_the_guest": 0.5}, "atoms_within_3.6_Å_of_the_guest_xyz": "H -0.65 0.35 1.54; H -1.49 -0.92 -0.13; C 1.05 1.53 -0.51; C 1.34 -1.25 0.78; Si 0.20 -0.80 2.23; Si -1.02 -2.04 -1.15; Si 2.07 0.69 -1.89; Si 1.11 -2.67 -0.48; H -0.43 2.35 1.89; H -2.59 1.55 0.52; Si -0.15 2.77 -1.35; C -1.02 -1.03 -2.75; H -1.97 -1.56 1.87; Si 1.93 2.20 1.13; Si 3.07 -0.60 0.71; C -1.23 -1.96 2.55; Si 0.72 -0.49 -3.35; H -3.12 0.22 -1.55; C 0.52 2.60 2.36; Si -2.24 0.50 -2.72"}, "cell 3": {"from_its_crystal_eV": 2.55, "charge_correction_in_that_eV": 0.28, "film's_bonds_changed": "none", "neighbours_Å": "H 1.55, H 1.61, H 1.65, H 2.04", "cell's_moment_μB": 2.0, "guest's_Hirshfeld_moment_μB": 1.77, "lowest_empty_level": {"over_the_film's_valence_edge_eV": 1.31, "share_on_the_guest": 0.67}, "atoms_within_3.6_Å_of_the_guest_xyz": "H 0.73 0.21 1.35; H 0.38 0.98 -1.22; H -1.61 0.31 0.10; H 0.51 -1.46 -1.33; H -0.79 -1.34 1.52; H -1.29 -1.69 -1.14; Si 0.89 2.31 -0.43; C -0.32 -2.19 -1.21; Si 0.19 1.55 2.02; H 0.85 -1.71 2.03; C -0.14 -2.15 1.87; Si -2.45 0.53 1.43; H 2.74 0.05 1.12; C -0.18 3.04 1.01; H 1.88 -0.41 -2.61; Si 0.12 -3.28 0.35; C -1.41 1.18 2.87; H -2.75 1.04 -1.81; H 2.40 -2.51 -0.12; H -0.75 1.73 -2.95"}}}, "+2": {"mean_from_its_crystal_eV": {"r²SCAN": 4.14, "r²SCAN+rVV10": 4.09, "PBEsol": 3.96}, "mean_from_the_free_atom_eV": {"r²SCAN": -0.49, "r²SCAN+rVV10": -0.8, "PBEsol": -1.86, "HSE06": 0.5, "DD-PBE0": 0.45}, "r²SCAN_lowest_sites": {"cell 1": {"from_its_crystal_eV": 3.98, "charge_correction_in_that_eV": 1.04, "film's_bonds_changed": "none", "neighbours_Å": "H 1.58, C 2.00, C 2.04, H 2.06, Si 2.13, Si 2.25, Si 2.28", "cell's_moment_μB": 1.0, "guest's_Hirshfeld_moment_μB": 0.89, "lowest_empty_level": {"over_the_film's_valence_edge_eV": -0.33, "share_on_the_guest": 0.63}, "atoms_within_3.6_Å_of_the_guest_xyz": "H -0.31 -0.70 -1.38; C 1.55 -0.90 0.88; C -0.66 0.51 1.86; H 1.12 0.30 -1.70; Si -2.06 0.23 0.51; Si -0.25 2.14 -0.66; Si 1.18 1.17 1.56; C 0.80 1.32 -1.97; H -0.53 -0.38 2.48; Si -1.06 -2.04 -1.18; C -2.41 -1.59 0.13; C 0.86 2.76 0.67; Si 0.97 -2.76 0.80; Si 3.20 -0.75 0.00; C 0.38 -3.18 -0.90"}, "cell 2": {"from_its_crystal_eV": 4.2, "charge_correction_in_that_eV": 1.04, "film's_bonds_changed": {"broken": {"Si–C": 1}, "made": {"Si–H": 1}}, "neighbours_Å": "H 1.56, H 1.72, H 1.79, C 2.03, H 2.11", "cell's_moment_μB": 1.0, "guest's_Hirshfeld_moment_μB": 1.23, "lowest_empty_level": {"over_the_film's_valence_edge_eV": -0.59, "share_on_the_guest": 0.27}, "atoms_within_3.6_Å_of_the_guest_xyz": "H 0.17 1.15 1.03; H -0.98 -0.60 1.27; H -1.17 1.24 -0.54; C 0.82 0.37 -1.82; H 0.60 -1.87 -0.79; Si 1.80 1.15 0.95; C 0.75 -2.28 0.22; Si -0.38 1.80 -1.81; Si -0.80 -2.23 1.33; H -1.46 -2.13 -1.67; H -0.49 0.15 3.13; Si 0.22 -0.92 -3.04; Si 2.64 -1.81 0.60; C 2.83 -0.20 1.69; H 1.37 1.66 2.51; H 0.32 -1.41 3.12; C -1.43 -1.74 -2.69; H -3.16 1.33 0.98; Si 2.55 0.79 -2.41"}, "cell 3": {"from_its_crystal_eV": 4.22, "charge_correction_in_that_eV": 0.88, "film's_bonds_changed": "none", "neighbours_Å": "H 1.56, H 1.62, H 1.65, H 2.05, H 2.17", "cell's_moment_μB": 1.0, "guest's_Hirshfeld_moment_μB": 1.77, "atoms_within_3.6_Å_of_the_guest_xyz": "H 0.74 0.21 1.35; H 0.37 0.98 -1.23; H -1.61 0.31 0.10; H 0.51 -1.46 -1.34; H -0.80 -1.34 1.50; H -1.29 -1.69 -1.15; Si 0.89 2.30 -0.43; C -0.32 -2.19 -1.22; Si 0.19 1.54 2.01; H 0.85 -1.71 2.01; C -0.14 -2.15 1.85; Si -2.45 0.53 1.43; H 2.74 0.05 1.12; C -0.18 3.04 1.01; H 1.92 -0.43 -2.58; Si 0.12 -3.28 0.33; C -1.41 1.19 2.87; H 2.40 -2.51 -0.13; H -2.77 1.04 -1.82; H -0.76 1.75 -2.95"}}}}, "charges_with_no_value": {"+3": "In r²SCAN a hole lies in the film, or in a new bond between its anions, in most or all of the cells."}, "doubts": ["Some of these results are doubtful; see the notes after them."], "notes_on_the_results": {"doubts": ["At charge −1 in cell 3, the film ends 0.50 eV lower in r²SCAN once the guest is taken out again, and that gain isn't counted.", "At charge −1, the cells' sites rank quite differently in PBEsol, HSE06 and DD-PBE0 than in r²SCAN, so the mean there is probably too high, and its levels unsure.", "At charge 0 in cell 3, the film ends 0.50 eV lower in r²SCAN once the guest is taken out again, and that gain isn't counted.", "At charge 0, the cells' sites rank quite differently in PBEsol than in r²SCAN, so the mean there is probably too high, and its levels unsure.", "At charge +1, the cells' sites rank quite differently in PBEsol, HSE06 and DD-PBE0 than in r²SCAN, so the mean there is probably too high, and its levels unsure.", "At charge +2 in cell 3, in r²SCAN, r²SCAN+rVV10, PBEsol and HSE06, a hole lies in the film, or in a new bond between its anions.", "At charge +2 in cell 3, in DD-PBE0, much of the spin lies in the film, away from the guest.", "At charge +2, the cells' sites rank quite differently in PBEsol than in r²SCAN, so the mean there is probably too high, and its levels unsure."]}, "run_times": ["the guest's starting places, by geometry alone, 3 runs: 18 to 21 s each on 4 vCPUs (AMD EPYC).", "relaxations with a learned potential, and not DFT, 30 runs (145 atoms): 5 to 31 s each on one shared H100.", "relaxations at each charge, in r²SCAN at the searches' cutoff, in our DFT code, 2 runs (145 atoms): 3,898 to 4,633 s each on 16 vCPUs (Intel Xeon).", "single points in r²SCAN, then r²SCAN+rVV10, then PBEsol, with the search for lower states, in our DFT code, 15 runs (144 to 145 atoms): 31 to 539 s each on 8 vCPUs (AMD EPYC, AMD EPYC 9755, Intel Xeon).", "single points in HSE06, then DD-PBE0, with the search for lower states, in our DFT code, 3 runs (144 atoms): 13 to 19 s each on one H200.", "relaxations of the film with the guest taken out, in r²SCAN at the searches' cutoff, in our DFT code, 6 runs (144 atoms): 153 to 347 s each on 4 vCPUs (AMD EPYC 9755, Intel Xeon).", "single points in r²SCAN, with the search for lower states, in our DFT code, 6 runs (144 atoms): 34 to 168 s each on 8 vCPUs (AMD EPYC 9755, Intel Xeon).", "single points in HSE06, then DD-PBE0, with the search for lower states, in our DFT code, 12 runs (145 atoms): 27 to 57 s each on one H100.", "relaxations at each charge, in r²SCAN at the searches' cutoff, in our DFT code, 4 runs (145 atoms): 217 to 653 s each on 4 vCPUs (AMD EPYC 9755).", "relaxations at each charge, in r²SCAN at the searches' cutoff, in our DFT code (145 atoms): 226 s on one H200.", "the free atom in r²SCAN, in our DFT code (1 atoms): 367 s on 8 vCPUs (AMD EPYC).", "the free atom in r²SCAN+rVV10, in our DFT code (1 atoms): 169 s on 8 vCPUs (AMD EPYC).", "the free atom in PBEsol, in our DFT code (1 atoms): 37 s on 8 vCPUs (AMD EPYC).", "the free atom in HSE06, in our DFT code (1 atoms): 197 s on 8 vCPUs (AMD EPYC).", "the free atom in DD-PBE0, in our DFT code (1 atoms): 195 s on 8 vCPUs (AMD EPYC).", "the guest's own crystal, relaxed in r²SCAN, in our DFT code (2 atoms): 24 s on 8 vCPUs (AMD EPYC).", "the guest's own crystal, relaxed in r²SCAN+rVV10, in our DFT code (2 atoms): 17 s on 8 vCPUs (AMD EPYC).", "the guest's own crystal, relaxed in PBEsol, in our DFT code (2 atoms): 10 s on 8 vCPUs (AMD EPYC)."]}